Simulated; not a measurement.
{"formula": "Zr2TiNi4P4", "space_group": "Pm", "property": "band gap", "method": {"name": "HSE06, without phonons or spin–orbit coupling", "program": "dft", "known_error": "In our tests HSE06 closed several narrow gaps, of up to 0.3 eV, and an optical one of 0.75 eV. A zero can also be false where the real crystal has a lower symmetry."}, "structure": {"cell": {"a": 6.128, "b": 3.651, "c": 6.962, "beta": 90.78}, "sites": [["Zr", "1a", 0, 0, 0], ["Zr", "1b", 0.0525, 0.5, 0.6259], ["Ti", "1a", 0.5048, 0, 0.1435], ["Ni", "1a", 0.3896, 0, 0.7521], ["Ni", "1a", 0.8874, 0, 0.3743], ["Ni", "1b", 0.1721, 0.5, 0.2559], ["Ni", "1b", 0.6668, 0.5, 0.8708], ["P", "1a", 0.2845, 0, 0.4303], ["P", "1a", 0.7476, 0, 0.6832], ["P", "1b", 0.3074, 0.5, 0.9431], ["P", "1b", 0.78, 0.5, 0.2051]], "relaxed_in": "r²SCAN", "starting_structure": "a calculated one from the Open Quantum Materials Database"}, "values": {"band_gap_eV": 0.0}, "ground_state": {"method": "r²SCAN", "program": "dft", "energy_above_hull_meV_per_atom": 94, "band_gap_eV": 0.0, "magnetic_order": "none"}, "notes_on_the_results": {"notes": ["The valence and conduction bands overlap, by at least 0.39 eV."]}, "run_times": {"this_property": ["HSE06 single point with band energies (11 atoms, 96 k-points, bands at 13 k-points): 75 s on 16 vCPUs (Intel Xeon)."]}}